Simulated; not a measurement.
{"formula": "EuS", "space_group": "Fm-3m", "property": "the elastic constants, and the bulk, shear and Young's moduli", "method": {"name": "small strains, starting from the crystal as relaxed in rVV10", "program": "VASP 6.6.1", "run_in": "rVV10", "as_run": ["VASP strained the relaxed crystal, in rVV10."], "in_general": "The cell is strained slightly along each independent direction, its atoms are relaxed, and the elastic constants are read from the stresses, in the ground state's own method and magnetic order. The moduli are Hill's means for a dense polycrystal at 0 K. They say how a perfect crystal gives at first, and nothing of when it yields or breaks. Our DFT code, VASP or ABINIT gives the forces and stresses, and our own scripts fit the constants to them. Outside our DFT code they also relax the atoms, and they correct VASP's stress for its cutoff.", "caveats": ["The ground state's runs didn't search the filling of the open d or f shell, so a state of lower energy, perhaps with a gap, may have been missed."]}, "notes": ["VASP strained the relaxed crystal, in rVV10."], "structure": {"cell": {"a": 5.848}, "sites": [["Eu", "4a", 0, 0, 0], ["S", "4b", 0.5, 0.5, 0.5]], "relaxed_in": "rVV10", "starting_structure": "a measured one from the Crystallography Open Database"}, "values": {"bulk_modulus_in_GPa": 58, "shear_modulus_in_GPa": 41, "Young's_modulus_in_GPa": 99}, "notes_on_the_results": {"notes": ["Elastic constants in GPa (atoms relaxed under strains of about 2%): C₁₁ = 150, C₁₂ = 12.0, C₄₄ = 28.3.", "A polycrystal, by Hill's mean: bulk modulus 57.9 GPa, shear modulus 40.7 GPa, Young's modulus 98.9 GPa, Poisson's ratio 0.21."]}, "run_times": {"this_calculation": ["The learned potential PET-OMat, finite-difference Hessian to precondition DFT's relaxation, 3 runs (2 atoms): 1 s each on 4 vCPUs (AMD EPYC), summing to 3 s.", "VASP, rVV10 relaxation in a fixed cell for the elastic constants, 3 runs (2 atoms, 20×20×20 k-mesh, spin-polarised, 1 step): 1.8 to 8.1 min each on 16 vCPUs, summing to 17 min.", "Together these used 4.6 vCPU-hours."]}}